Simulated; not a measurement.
{"formula": "Ba2EuV2O8", "space_group": "R-3m", "property": "effective masses", "method": {"name": "r²SCAN without spin–orbit coupling or phonons, as the bare bands' conductivity masses, averaged over each edge's carriers at 300 K", "program": "The DFT code and BoltzTraP2 26.3.1", "known_error": "We have no test on magnets or on bands as narrow as its holes', whose masses depend strongly on the functional, and whose real carriers often hop as small polarons."}, "notes": ["A carrier's mass is the harmonic mean over directions.", "The distance to the next band is the least at one k-point, among the states within 0.1 eV of the edge.", "A density-of-states mass is that of one band with both spins which would hold as many carriers.", "Spin–orbit coupling on its heavy atoms can change the masses markedly.", "The moments are held in their order, which a real crystal may have lost at 300 K. Another order, even of nearly the same energy, can halve or double a heavy mass.", "Values are capped at 50 mₑ. A heavier mass is only rough, and the interpolation's noise can make it far too light.", "r²SCAN puts europium's filled 4f states too high, so the holes here may be theirs where a real crystal's aren't.", "Coordinates of k are in the reciprocal axes of the conventional cell.", "The remaining notes are on the crystal's structure and ground state.", "r²SCAN can make the volume of a compound of divalent Eu 5% too small.", "r²SCAN puts europium's filled 4f states too high, so the real gap may be much wider than r²SCAN's.", "r²SCAN can choose the wrong magnetic order, or give one to a crystal that really has none."], "caution": "Some of these results are doubtful; see the notes after them.", "values": {"electron_mass_mₑ": 2.1, "electron_masses_by_direction_mₑ": {"in the ab plane": 2.1, "along c": 2.1}, "electron_density_of_states_mass_mₑ": 2.6, "effective_density_of_conduction_states_at_300_K_per_cm3": 1.1e+20, "conduction_bottom_at": "zone-boundary point k = (0.5, 0, 0.5)", "distance_to_the_next_conduction_band_of_its_spin_eV": 0.25, "distance_to_the_conduction_bottom_of_the_other_spin_eV": 0.12, "hole_mass_mₑ": "over 50", "hole_masses_by_direction_mₑ": {"in the ab plane": "over 50", "along c": "over 50"}, "hole_density_of_states_mass_mₑ": 43, "effective_density_of_valence_states_at_300_K_per_cm3": 7.1e+21, "valence_top_at": "zone-boundary point k = (0.5, 0, 0.5)", "distance_to_the_next_valence_band_of_its_spin_eV": 0.0, "distance_to_the_valence_top_of_the_other_spin_eV": "over 3"}, "structure": {"cell": {"a": 5.727, "c": 21.003}, "sites": [["Ba", "6c", 0, 0, 0.2029], ["Eu", "3a", 0, 0, 0], ["V", "6c", 0, 0, 0.4027], ["O", "6c", 0, 0, 0.3224], ["O", "18h", 0.1694, 0.8306, 0.0962]], "relaxed_in": "r²SCAN", "starting_structure": "a calculated one from the Open Quantum Materials Database"}, "ground_state": {"method": "r²SCAN", "program": "dft", "energy_above_hull_meV_per_atom": 37, "magnetic_order": "ferromagnetic", "kind_of_order_is_decided_in_this_method": false}, "notes_on_the_results": {"notes": ["Holes, whose edge lies at the zone-boundary point k = (0.5, 0, 0.5): 390 mₑ in the ab plane and 640 along c, with a harmonic mean of 450. Their density-of-states mass, that of one band with both spins which would hold as many carriers as all their valleys do, is 43.3 mₑ. At the edge's own wavevector, the next band of its spin lies 0.02 eV lower. Among the states within 0.1 eV of the edge, that vertical distance falls to zero. The other spin's edge lies about 3.90 eV lower.", "The gap of these bands, 0.27 eV, is well under HSE06's, 1.92, so their edges may be other states than the real ones, or have other shapes.", "The remaining notes are on the crystal's structure and ground state.", "The magnetic order is undecided, since the lowest states are too close to rank with confidence."]}, "run_times": {"this_property": ["r²SCAN single point with band energies, 5 runs (13 atoms, 196 k-points, spin-polarised): from 14 s (bands at 32 k-points) to 39 s (bands at 320 k-points) on 16 vCPUs (Intel Xeon), summing to 2.3 min.", "r²SCAN single point with band energies (13 atoms, 196 k-points, bands at 1 k-point, spin-polarised): 29 s on 4 vCPUs (Intel Xeon).", "BoltzTraP2, band interpolation and Boltzmann transport (13 atoms, 15 bands, 251 irreducible k-points): 8 s on 4 vCPUs (AMD EPYC).", "Together these used 40 vCPU-minutes."]}}